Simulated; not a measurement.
{"formula": "Ag2ScInO4", "space_group": "P-3m1", "property": "point defect", "of": {"defect": "Zr on Sc's site"}, "method": {"name": "HSE06 supercell at one k-point, with the atoms held where r²SCAN left them after a search in PBEsol, and corrected for its size", "program": "VASP 6.6.1, with our DFT code for the band gap and the permittivities, and pydefect 0.10.1 for the correction"}, "notes": ["Charges from +1 to −1 were calculated, in a supercell of 72 atoms whose images lie 9.7 Å apart. There, at one mean-value k-point, away from Γ, VASP relaxed ten defect structures with PBEsol, and then, with r²SCAN, the best at each charge that the defect held. A relaxation stops, often at its first step in the second functional, once it is predicted to gain under 4 meV more in the first or 8 meV in the second, and that gain is counted. One that runs out of steps may have up to 50 meV left. The size correction (after Kumagai and Oba) uses a static permittivity of 7.9 to 11.8 by axis.", "Only the nearest neighbours are listed, so longer bonds may be left out.", "A shallow level's depth isn't the hybrid's own, since the model takes its mass and permittivity from the study in r²SCAN.", "The remaining notes are on the crystal's structure and ground state.", "r²SCAN puts Cu's and Ag's filled d levels too high, so such a compound's gap is typically 0.8 to 1.5 eV too narrow, and can close."], "caution": "Some of these results are doubtful; see the notes after them.", "values": {"host_band_gap_eV": 2.18, "stable_charges": [1, 0], "transition_levels": [{"charges": "+1/0", "above_valence_band_eV": 2.13, "below_conduction_band_eV": 0.05, "kind": "shallow donor"}]}, "structure": {"cell": {"a": 3.243, "c": 12.524}, "sites": [["Ag", "2d", "1/3", "2/3", 0.246], ["Sc", "1a", 0, 0, 0], ["In", "1b", 0, 0, 0.5], ["O", "2d", "1/3", "2/3", 0.0805], ["O", "2d", "1/3", "2/3", 0.4126]], "relaxed_in": "r²SCAN", "starting_structure": "a calculated one from the Open Quantum Materials Database"}, "ground_state": {"method": "r²SCAN", "program": "our DFT code", "energy_above_hull_meV_per_atom": 3, "magnetic_order": "none"}, "notes_on_the_results": {"notes": ["VASP then ran HSE06 on two of the defect's structures and on the perfect cell, with the atoms held. Those are the states that were stable in r²SCAN or might become so, with any other spin that lay lowest in PBEsol but that neither of the two could hold, and the hybrid hasn't tested any other charge. The valence-band top is the perfect cell's highest level, moved by r²SCAN's step from its k-point to the true top, and the gap of 2.2 eV is HSE06's by our DFT code.", "As the Fermi level rises through the gap, the defect's charge goes from +1 to 0. (+1/0) is shallow: no deeper state of its electron was found, and a hydrogen-like model with a calculated band mass of 0.4 free-electron masses binds it by roughly 0.052 eV. No negative state was found to be stable in the gap.", "Counting from the valence-band top, the study from r²SCAN's energies, in the same gap, has (+1/0) shallow, about 0.052 eV from the conduction-band bottom by a hydrogen-like model.", "At a charge of +1, it has 6 O at 2.11 Å, where Sc had 6 O at 2.13 Å.", "In HSE06 some of the charge is in a band at a charge of 0, so that state is left out.", "Where Zr has a partly filled d or f shell, its levels are less sure, since its structures and spins come from semilocal functionals, and a hybrid too can misplace such a shell. At a charge of −1 the extra electrons spread widely from each of the search's usual starting structures that settled in PBEsol, whose conduction band lies too low. So four distorted starting structures were relaxed again at a k-point where that band lies 0.80 eV higher. None gave a settled structure with those electrons localised in the gap. A DX centre isn't ruled out.", "These further numbers aren't settled. A state at a charge of 0 isn't counted, since some of the charge is in a band. If it is counted, then by HSE06's own states, at +1 and 0, (+1/0) lies 0.33 eV inside the conduction band. The energy of so spread an electron depends on the cell. At its one k-point, the perfect crystal's lowest empty level lies 0.58 eV above the conduction-band bottom, and the electron gains up to 0.13 eV by exchange with itself."], "on_the_method": {"known_error": "Twenty donors' levels were 0.13 eV from measured ones on average, but the eight deeper than 0.1 eV were 0.3 off and the worst 1.2."}}, "run_times": {"this_property": ["Our DFT code, r²SCAN single point (8 atoms, 98 k-points): 7 s on 4 vCPUs (Intel Xeon).", "Our DFT code, HSE06 single point with band energies (8 atoms, 225 k-points, bands at 2 k-points): 63 s on 16 vCPUs (AMD EPYC).", "Our DFT code, r²SCAN single point with band energies (8 atoms, 225 k-points, bands at 4 k-points): 7 s on 4 vCPUs (Intel Xeon).", "Our DFT code, r²SCAN DFPT Γ-point phonons, permittivity and Born charges with their ground state (8 atoms, 225 k-points, further k-points of its own for the field's response): 25 s on 16 vCPUs (AMD EPYC).", "pydefect, finite-size charge corrections, 10 runs: 2 to 3 s each on 4 vCPUs, summing to 22 s.", "Its runs, timed or not, include those on the perfect crystal, and the semilocal search for the defect's structures."]}}